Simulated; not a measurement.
{"formula": "Sc2TiAgN", "space_group": "P4/mmm", "property": "magnetic ground state among collinear orders", "method": {"name": "r²SCAN", "program": "dft", "known_error": "On metals with no moment on V to Ni or in an f shell in our tests, it told rightly whether a magnet has a net moment or is an antiferromagnet in 4 of 7, gave moments to 7 of 18 that have no magnetic order, and made weak magnets' moments several times too large. Its competing phases and elements may have used any of our builds. Put on one zero, their energies agreed within 0.13 meV per atom in nine of ten, but about one magnetic run in fifty ended in another state."}, "notes": ["The moments are spins alone, and a site's is that within a sphere whose radius is about 0.4 of its atom's shortest bond."], "caution": "Some of these results are doubtful; see the notes after them.", "values": {"magnetic_order": "antiferromagnetic", "kind_of_order_is_decided_in_this_method": true, "net_moment_μB_per_formula_unit": 0.0, "site_moments_μB": {"Sc": [0.04, -0.04, 0.0], "Ti": [0.47, -0.47], "N": [0.04, -0.04]}, "list_of_orders": [{"order": "the ground state's order (spins opposed in half of the Ti–Ti pairs at 4.42 Å)", "energy_meV_per_magnetic_atom": -18.6}, {"order": "spins opposed in all of the Ti–Ti pairs at 4.42 Å", "energy_meV_per_magnetic_atom": -15.2}, {"order": "spins opposed in 3/4 of the Ti–Ti pairs at 4.42 Å", "energy_meV_per_magnetic_atom": -15.0}, {"order": "no moments", "energy_meV_per_magnetic_atom": 0}]}, "structure": {"cell": {"a": 4.437, "c": 4.114}, "sites": [["Sc", "2e", 0, 0.5, 0.5], ["Ti", "1a", 0, 0, 0], ["Ag", "1c", 0.5, 0.5, 0], ["N", "1b", 0, 0, 0.5]], "relaxed_in": "r²SCAN", "starting_structure": "a calculated one from the Alexandria database"}, "ground_state": {"method": "r²SCAN", "program": "dft", "energy_above_hull_meV_per_atom": 60}, "notes_on_the_results": {"notes": ["By their coarse meshes of k-points, the list's energies can be several meV off.", "Spins are parallel out to 4.11 Å, and opposed in half of the Ti–Ti pairs at 4.44 Å and in half at 6.05 Å. The spins form alternating (100) layers, 4.4 Å apart. The pairs that N bridges at over 140° are Ti–N–Ti at 4.11 Å (180°), all parallel. Only some starts reach its moments, and DFT often gives such a metal moments that the real one lacks, so this one's may not be real.", "This is the lowest state found from ten collinear starts. The list's distances and energies, per Ti, are from rougher runs with fewer k-points, on the structure relaxed from parallel spins. With the two compared states relaxed and with the full k-points, this state lies 19.1 meV per Ti below the state without moments."]}}